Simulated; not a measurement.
{"material": "monolayer PdS₂ on Pt(100)", "family": "contacts to monolayer semiconductors", "design": {"channel": "PdS2", "contact": "Pt", "face": "(100)"}, "system": "monolayer PdS₂ on Pt(100)", "channel": "PdS₂", "contact": "Pt", "contact_structure": "fcc", "contact_face": "(100)", "method": "One unstrained sheet on a slab of the contact, relaxed in r²SCAN+rVV10 by our DFT code, with 0.1 eV of Gaussian smearing, from a structure that the learned potential PET-MAD had chosen and relaxed. The free sheet's HSE06 band edges, with spin–orbit shifts from r²SCAN in VASP, are placed by the electrostatic potential at the sheet's innermost atoms. The values are the cells' weighted mean.", "check_against_measurements": {"summary": "Against published spectra of 18 monolayers on clean conductors (such as those of Bruix et al.), hole barriers were 0.20 eV off (root mean square, and 0.64 at worst), and the change from one channel to another 0.13 eV off, while three monolayer transistors' electron barriers (Xing et al. and Liu et al.) were 0.16 to 0.63 eV under the calculated ones. The change from one contact to another is much less sure: in those spectra it was 0.23 eV off, no better than predicting no change (0.20), and in devices, mostly of thicker flakes that were calculated as one sheet, it was 0.34 eV off against 0.42, a gain that rests on one laboratory's series, with only 5 of 14 large calculated changes measured at half their size or more. One more measured contact gave no result, as its relaxation didn't settle. A later comparison, with one spectrum each of MoSSe, WSSe, PtTe₂, phosphorene, arsenene and PbI₂ (such as that of Sakano et al.), was worse: their hole barriers were 0.38 eV off (0.73 for phosphorene), and a change of channel 0.41 eV, against 0.73 for predicting none. Beyond those, only the dichalcogenides of Mo and W, PtSe₂, InSe and GaSe were compared. The other properties, the metallic compounds and most of the other contacts weren't.", "properties": {"electron barrier": {"bar": "missed, with an error of 0.23 eV in a change of contact in spectra, against 0.20 for predicting no change, though it met the bar in devices and, over all the spectra, for a change of channel", "least_change_taken_as_resolved": "0.45 eV"}, "hole barrier": {"bar": "missed, with an error of 0.23 eV in a change of contact in spectra, against 0.20 for predicting no change, though it met the bar in devices and, over all the spectra, for a change of channel", "least_change_taken_as_resolved": "0.45 eV"}}, "failed": {"a barrier's change between two contacts, against spectra": "an error in a change of 0.23 eV, against a bar of 0.40 and 0.20 for predicting no change, though it beat that against devices"}}, "limits": "This is an ideal, clean and static contact to an undoped sheet, unlike a metal that is evaporated straight onto one. The free sheet's edges are moved rigidly, which leaves out the contact's screening of the gap and the mixing of their states. Barriers read from transistors can be far lower. Only pure Fe, Co and Ni have spin, and no charge density wave is looked for, though a contact's free top layer can relax into one. The sheet can shift one thin slab's work function by up to about 0.3 eV.", "caution": "Some of these results are doubtful; see the notes after them.", "definitions": "The electron barrier is the sheet's conduction edge less the Fermi level, and the hole barrier the Fermi level less its valence edge. The spacing is between the two facing planes of atoms. The work of separation parts the two without letting either relax.", "free_sheet": {"structure": "pentagonal", "lattice_A": [5.407, 5.526], "ionisation_energy_eV": 6.224, "electron_affinity_eV": 3.987}, "values": {"electron_barrier_eV": 0.696, "hole_barrier_eV": 1.541, "work_function_of_slab_underside_eV": 5.842, "vacuum_level_change_on_adding_sheet_eV": -1.076, "rigid_work_of_separation_J_per_m2": 1.889, "spacing_between_outer_planes_A": 2.228}, "cells": [{"contact_thickness": "5 planes", "contact_strains": [-0.0044, -0.0259], "area_A2": 29.88, "weight": 0.5, "values": {"electron_barrier_eV": 0.688, "hole_barrier_eV": 1.549, "work_function_of_slab_underside_eV": 5.843, "vacuum_level_change_on_adding_sheet_eV": -1.077, "rigid_work_of_separation_J_per_m2": 1.866, "spacing_between_outer_planes_A": 2.23}, "largest_force_eV_per_A": 0.03, "structure_from_learned_potential": {"cell_A": [[5.407, 0.0, 0.0], [0.0, 5.526, 0.0], [0.0, 0.0, 25.579]], "symbols": ["S", "S", "Pd", "Pd", "S", "S", "Pt", "Pt", "Pt", "Pt", "Pt", "Pt", "Pt", "Pt", "Pt", "Pt", "Pt", "Pt", "Pt", "Pt", "Pt", "Pt", "Pt", "Pt", "Pt", "Pt"], "positions_A": [[3.26, 1.806, 18.579], [4.847, 4.568, 18.576], [5.385, 2.427, 17.837], [8.126, 5.19, 17.84], [5.948, 5.793, 17.246], [7.566, 3.029, 17.244], [2.736, 2.711, 15.12], [2.711, -0.018, 15.002], [-0.006, 2.749, 15.0], [-0.029, -0.046, 15.12], [4.055, 4.145, 13.031], [4.055, 1.382, 13.031], [1.352, 4.145, 13.031], [1.352, 1.382, 13.031], [0.0, 0.0, 10.999], [0.0, 2.763, 10.999], [2.704, 0.0, 10.999], [2.704, 2.763, 10.999], [1.352, 1.382, 8.97], [1.352, 4.145, 8.97], [4.055, 1.382, 8.97], [4.055, 4.145, 8.97], [2.704, 2.763, 7.0], [2.704, 0.0, 7.0], [0.0, 2.763, 7.0], [0.0, 0.0, 7.0]]}, "structure_after_dft": {"cell_A": [[5.407, 0.0, 0.0], [0.0, 5.526, 0.0], [0.0, 0.0, 25.579]], "symbols": ["S", "S", "Pd", "Pd", "S", "S", "Pt", "Pt", "Pt", "Pt", "Pt", "Pt", "Pt", "Pt", "Pt", "Pt", "Pt", "Pt", "Pt", "Pt", "Pt", "Pt", "Pt", "Pt", "Pt", "Pt"], "positions_A": [[3.253, 1.798, 18.596], [4.861, 4.561, 18.597], [5.378, 2.422, 17.839], [8.142, 5.185, 17.84], [5.951, 5.784, 17.261], [7.568, 3.021, 17.262], [2.733, 2.726, 15.13], [2.71, 0.0, 14.932], [-0.006, 2.762, 14.933], [-0.028, -0.039, 15.13], [4.055, 4.145, 12.999], [4.055, 1.382, 12.999], [1.352, 4.145, 12.999], [1.352, 1.382, 12.999], [0.0, 0.0, 10.986], [0.0, 2.763, 10.986], [2.704, 0.0, 10.986], [2.704, 2.763, 10.986], [1.352, 1.382, 8.988], [1.352, 4.145, 8.988], [4.055, 1.382, 8.988], [4.055, 4.145, 8.988], [2.704, 2.763, 7.023], [2.704, 0.0, 7.023], [0.0, 2.763, 7.023], [0.0, 0.0, 7.023]]}}, {"contact_thickness": "6 planes", "contact_strains": [-0.0044, -0.0259], "area_A2": 29.88, "weight": 0.5, "values": {"electron_barrier_eV": 0.703, "hole_barrier_eV": 1.534, "work_function_of_slab_underside_eV": 5.842, "vacuum_level_change_on_adding_sheet_eV": -1.075, "rigid_work_of_separation_J_per_m2": 1.911, "spacing_between_outer_planes_A": 2.226}, "largest_force_eV_per_A": 0.026, "structure_from_learned_potential": {"cell_A": [[5.407, 0.0, 0.0], [0.0, 5.526, 0.0], [0.0, 0.0, 27.616]], "symbols": ["S", "S", "Pd", "Pd", "S", "S", "Pt", "Pt", "Pt", "Pt", "Pt", "Pt", "Pt", "Pt", "Pt", "Pt", "Pt", "Pt", "Pt", "Pt", "Pt", "Pt", "Pt", "Pt", "Pt", "Pt", "Pt", "Pt", "Pt", "Pt"], "positions_A": [[3.261, 4.568, 20.616], [4.849, 7.331, 20.615], [5.386, 5.189, 19.875], [8.128, 7.953, 19.878], [5.949, 8.555, 19.284], [7.568, 5.792, 19.28], [2.709, 2.746, 17.04], [2.737, -0.05, 17.155], [-0.03, 2.715, 17.157], [-0.004, -0.015, 17.038], [4.055, 4.145, 15.071], [4.055, 1.382, 15.071], [1.352, 4.145, 15.071], [1.352, 1.382, 15.071], [0.0, 0.0, 13.033], [0.0, 2.763, 13.033], [2.704, 0.0, 13.033], [2.704, 2.763, 13.033], [1.352, 1.382, 11.0], [1.352, 4.145, 11.0], [4.055, 1.382, 11.0], [4.055, 4.145, 11.0], [2.704, 2.763, 8.97], [2.704, 0.0, 8.97], [0.0, 2.763, 8.97], [0.0, 0.0, 8.97], [4.055, 4.145, 7.0], [4.055, 1.382, 7.0], [1.352, 4.145, 7.0], [1.352, 1.382, 7.0]]}, "structure_after_dft": {"cell_A": [[5.407, 0.0, 0.0], [0.0, 5.526, 0.0], [0.0, 0.0, 27.616]], "symbols": ["S", "S", "Pd", "Pd", "S", "S", "Pt", "Pt", "Pt", "Pt", "Pt", "Pt", "Pt", "Pt", "Pt", "Pt", "Pt", "Pt", "Pt", "Pt", "Pt", "Pt", "Pt", "Pt", "Pt", "Pt", "Pt", "Pt", "Pt", "Pt"], "positions_A": [[3.252, 4.567, 20.616], [4.862, 7.33, 20.617], [5.38, 5.19, 19.86], [8.14, 7.953, 19.861], [5.95, 8.551, 19.281], [7.569, 5.788, 19.282], [2.716, 2.761, 16.957], [2.726, -0.039, 17.153], [-0.021, 2.723, 17.153], [-0.011, -0.003, 16.957], [4.055, 4.145, 15.022], [4.055, 1.382, 15.022], [1.352, 4.145, 15.022], [1.352, 1.382, 15.022], [0.0, 0.0, 13.01], [0.0, 2.763, 13.01], [2.704, 0.0, 13.01], [2.704, 2.763, 13.01], [1.352, 1.382, 11.007], [1.352, 4.145, 11.007], [4.055, 1.382, 11.007], [4.055, 4.145, 11.007], [2.704, 2.763, 9.011], [2.704, 0.0, 9.011], [0.0, 2.763, 9.011], [0.0, 0.0, 9.011], [4.055, 4.145, 7.045], [4.055, 1.382, 7.045], [1.352, 4.145, 7.045], [1.352, 1.382, 7.045]]}}], "notes_on_the_results": {"notes": ["the sheet is chemically bound, by over 1 J/m², so mixed states may lie in its gap, and the barriers only say where the free sheet's edges would lie"]}, "run_times": ["starting structure from the learned potential PET-MAD, 2 runs (26 to 30 atoms): 22 to 31 s each on 16 vCPUs (AMD EPYC).", "r²SCAN+rVV10 relaxation in our DFT code, 2 runs (26 to 30 atoms): 57 to 63 s each on 16 vCPUs (AMD EPYC).", "r²SCAN+rVV10 single point in our DFT code, 2 runs (26 to 30 atoms): 112 to 131 s each on 16 vCPUs (AMD EPYC, Intel Xeon).", "r²SCAN+rVV10 single points on the whole and its two parts in our DFT code, 2 runs (26 to 30 atoms): 64 s each on 16 vCPUs (AMD EPYC)."]}